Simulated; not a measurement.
{"formula": "C15H13ClN4O2", "space_group": "P-1", "property": "spin–orbit splittings at the band edges", "method": {"name": "r²SCAN with spin–orbit coupling", "program": "dft", "known_error": "In our tests on 11 semiconductors with no atom heavier than tellurium, r²SCAN's split-off energies were typically 5% under the measured ones (in Carrier and Wei, arXiv:cond-mat/0403409), while its gaps are usually too narrow, and its spin splittings have had only one test against measurement (Sakano et al., arXiv:1205.3005)."}, "notes": ["The bands, and so the gap, were made self-consistent with spin–orbit coupling, with no atom moved.", "The crystal has an inversion, which with time reversal keeps every level twofold, so no band's spins are split.", "Coordinates of k are in the reciprocal axes of the conventional cell.", "The remaining notes are on the crystal's structure and ground state.", "In a crystal of molecules, the gap in r²SCAN+rVV10 was typically 35 to 45% narrower than by G₀W₀ in our tests."], "values": {"r²SCAN_gap_without_the_coupling_eV": 2.71, "r²SCAN_gap_with_the_coupling_eV": 2.71, "valence_top_at": "zone-boundary point k = (0, 0.5, −0.5)", "conduction_bottom_at": "Γ", "valence_spin_splitting_meV": 0, "valence_spin_splitting_coefficient_α_eV_Å": 0, "conduction_spin_splitting_meV": 0, "conduction_spin_splitting_coefficient_α_eV_Å": 0}, "structure": {"cell": {"a": 6.639, "b": 10.067, "c": 11.047, "alpha": 90.99, "beta": 84.62, "gamma": 79.23}, "sites": [["C", "2i", -0.0072, 0.3819, 0.3116], ["C", "2i", 0.0388, 0.5084, 0.7749], ["C", "2i", 0.0798, 0.8297, 0.6018], ["C", "2i", 0.0844, 0.296, 0.9324], ["C", "2i", 0.1258, 0.7191, 0.6811], ["C", "2i", 0.111, 0.6282, 0.0763], ["C", "2i", 0.1328, 0.5223, 0.1553], ["C", "2i", 0.1513, 0.3771, 0.3883], ["C", "2i", 0.2346, 0.434, 0.7889], ["C", "2i", 0.2059, 0.2639, 0.4619], ["C", "2i", 0.2578, 0.3276, 0.8676], ["C", "2i", 0.2596, 0.8938, 0.2373], ["C", "2i", 0.255, 0.4855, 0.4], ["C", "2i", 0.2884, 0.7221, 0.754], ["C", "2i", 0.4074, 0.9907, 0.2416], ["H", "2i", 0.1294, 0.08, 0.5098], ["H", "2i", 0.1243, 0.9245, 0.3026], ["H", "2i", 0.207, 0.8904, 0.1467], ["H", "2i", 0.2428, 0.6518, 0.0214], ["H", "2i", 0.2837, 0.4603, 0.1609], ["H", "2i", 0.3691, 0.4561, 0.7358], ["H", "2i", 0.3323, 0.7914, 0.2586], ["H", "2i", 0.3307, 0.0942, 0.2264], ["H", "2i", 0.4084, 0.2689, 0.8787], ["H", "2i", 0.4099, 0.1624, 0.5743], ["H", "2i", 0.4101, 0.9593, 0.6398], ["H", "2i", 0.454, 0.3202, 0.5289], ["H", "2i", 0.4641, 0.0353, 0.8299], ["O", "2i", 0.1772, 0.9238, 0.5906], ["O", "2i", 0.5162, 0.0144, 0.6413], ["N", "2i", 0.089, 0.167, 0.4625], ["N", "2i", 0.3402, 0.5735, 0.4175], ["N", "2i", 0.3628, 0.2495, 0.5282], ["N", "2i", 0.4238, 0.7251, 0.8125], ["Cl", "2i", 0.1132, 0.1584, 0.0251]], "relaxed_in": "r²SCAN+rVV10", "starting_structure": "a measured one from the Crystallography Open Database"}, "ground_state": {"method": "r²SCAN+rVV10", "program": "dft", "energy_above_hull_meV_per_atom": 257, "magnetic_order": "none"}, "notes_on_the_results": {"notes": ["Without the coupling, neither edge is a threefold level that lies clear of the other bands, so no split-off energy is given.", "The remaining notes are on the crystal's structure and ground state.", "Its volume ends 8% smaller than in the measured structure from which it began. The calculation leaves out thermal and zero-point expansion."]}, "run_times": {"this_property": ["r²SCAN single point, 2 runs (70 atoms): 14 s (16 k-points) and 57 s (60 k-points) on 16 vCPUs (Intel Xeon).", "r²SCAN single point with band energies, 2 runs (70 atoms, 16 k-points): 28 s (bands at 51 k-points) and 39 s (bands at 63 k-points) on 16 vCPUs (Intel Xeon).", "r²SCAN+SOC single point with band energies (70 atoms, 16 k-points, with a search for the band edges over many further k-points): 57 s on 16 vCPUs (Intel Xeon).", "Together these used 52 vCPU-minutes."]}}